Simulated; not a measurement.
{"formula": "C13H13N5O", "space_group": "P-1", "property": "relaxed structure and formation energy", "method": {"name": "r²SCAN+rVV10", "program": "dft", "known_error": "On molecular and organic crystals with hydrogen in our tests, none with a Hubbard U, it put 14 formation energies 0.1 eV per atom below their measured enthalpies, and made volumes 5% too small, on average. Its competing phases and elements may have used any of our builds. Put on one zero, their energies agreed within 0.13 meV per atom in nine of ten, but about one magnetic run in fifty ended in another state."}, "notes": ["The hull is built from a list of measured and predicted phases of these elements, in the same method. Most of those were relaxed by a learned potential and then loosely by DFT, which in a few left the potential's cell as it was.", "The formation energy leaves out zero-point energy, which matters with so much hydrogen, and in our tests those of compounds rich in N–H bonds lay 0.06 to 0.19 eV per atom below their measured enthalpies.", "The cohesive energy is relative to free atoms, and not to free molecules.", "An organic compound can lie far above the hull and still keep, since its bonds change only over high barriers.", "The groups are judged by their atoms' distances, and leave out bonds to metals.", "A label such as C1 counts that element's sites, in the structure's order.", "The formation energy is relative to graphite, H₂ molecules, O₂ molecules and N₂ molecules.", "Our list of phases has no other structure of this formula, so none was compared.", "In a crystal of molecules, the gap in r²SCAN+rVV10 was typically 35 to 45% narrower than by G₀W₀ in our tests."], "structure": {"cell": {"a": 7.228, "b": 7.939, "c": 9.927, "alpha": 78.41, "beta": 85.08, "gamma": 82.68}, "sites": [["C", "2i", 0.0196, 0.2226, 0.3635], ["C", "2i", 0.1053, 0.0114, 0.6848], ["C", "2i", 0.1437, 0.7488, 0.5514], ["C", "2i", 0.1752, 0.7933, 0.0541], ["C", "2i", 0.224, 0.5315, 0.9006], ["C", "2i", 0.2513, 0.4972, 0.0413], ["C", "2i", 0.2585, 0.3982, 0.8266], ["C", "2i", 0.2788, 0.861, 0.5449], ["C", "2i", 0.3071, 0.3279, 0.1095], ["C", "2i", 0.3288, 0.2885, 0.2624], ["C", "2i", 0.3232, 0.2318, 0.8914], ["C", "2i", 0.3445, 0.1983, 0.0326], ["C", "2i", 0.3602, 0.6785, 0.4071], ["H", "2i", 0.0368, 0.8074, 0.0136], ["H", "2i", 0.0839, 0.1204, 0.7372], ["H", "2i", 0.1427, 0.4289, 0.3917], ["H", "2i", 0.1738, 0.8717, 0.1325], ["H", "2i", 0.1744, 0.6607, 0.8492], ["H", "2i", 0.2328, 0.426, 0.7177], ["H", "2i", 0.278, 0.8344, 0.9703], ["H", "2i", 0.3533, 0.1281, 0.8337], ["H", "2i", 0.383, 0.1524, 0.2923], ["H", "2i", 0.3883, 0.068, 0.0859], ["H", "2i", 0.4304, 0.3659, 0.2881], ["H", "2i", 0.4415, 0.6199, 0.3289], ["H", "2i", 0.4606, 0.1286, 0.5769], ["O", "2i", 0.227, 0.6193, 0.1206], ["N", "2i", 0.0348, 0.0859, 0.2993], ["N", "2i", 0.1576, 0.3232, 0.3457], ["N", "2i", 0.1973, 0.6345, 0.4637], ["N", "2i", 0.2683, 0.9935, 0.6118], ["N", "2i", 0.4176, 0.8126, 0.4533]], "relaxed_in": "r²SCAN+rVV10", "before_relaxation": {"source": "a measured one from the Crystallography Open Database", "space_group": "P-1", "cell": {"a": 7.352, "b": 8.088, "c": 9.977, "alpha": 78.44, "beta": 85.1, "gamma": 83.8}, "sites": [["C", "2i", 0.0136, 0.2242, 0.3654], ["C", "2i", 0.1101, 0.008, 0.6803], ["C", "2i", 0.1472, 0.7486, 0.5514], ["C", "2i", 0.1777, 0.7837, 0.057], ["C", "2i", 0.2289, 0.5258, 0.9036], ["C", "2i", 0.2508, 0.493, 0.0436], ["C", "2i", 0.2628, 0.3949, 0.8314], ["C", "2i", 0.2795, 0.8604, 0.5435], ["C", "2i", 0.3011, 0.328, 0.1127], ["C", "2i", 0.3194, 0.2905, 0.2657], ["C", "2i", 0.3206, 0.2329, 0.8967], ["C", "2i", 0.3373, 0.2009, 0.0374], ["C", "2i", 0.3596, 0.6783, 0.4106], ["H", "2i", 0.0595, 0.7911, 0.0166], ["H", "2i", 0.0924, 0.1014, 0.726], ["H", "2i", 0.1376, 0.4144, 0.3858], ["H", "2i", 0.1685, 0.8581, 0.1242], ["H", "2i", 0.191, 0.6372, 0.8576], ["H", "2i", 0.246, 0.4169, 0.7358], ["H", "2i", 0.2722, 0.8192, 0.9846], ["H", "2i", 0.3485, 0.1446, 0.8461], ["H", "2i", 0.3643, 0.1696, 0.294], ["H", "2i", 0.3744, 0.0891, 0.0829], ["H", "2i", 0.4132, 0.3591, 0.2866], ["H", "2i", 0.4298, 0.6219, 0.3459], ["H", "2i", 0.4804, 0.1409, 0.5716], ["O", "2i", 0.2257, 0.6134, 0.1233], ["N", "2i", 0.0292, 0.0892, 0.3024], ["N", "2i", 0.1502, 0.3247, 0.3473], ["N", "2i", 0.1997, 0.6333, 0.4663], ["N", "2i", 0.2703, 0.9927, 0.6083], ["N", "2i", 0.4161, 0.8125, 0.4535]]}}, "values": {"formation_energy_eV_per_atom": -0.09, "energy_above_hull_meV_per_atom": 190, "cohesive_energy_eV_per_atom": 5.01, "band_gap_eV": 3.46, "gap_is_direct": false, "least_direct_gap_eV": 3.51, "density_g_per_cm3": 1.53, "volume_Å3_per_atom": 8.63, "magnetic_order": "none", "covalent_groups_of_non_metals_per_formula_unit": {"C13H13N5O": 1}, "dimensions_of_bonding": 0, "is_polar": false, "nearest_neighbours_Å": {"H–N": 1.02, "C–H": 1.08, "C–N": 1.32, "C–O": 1.35, "C–C": 1.39}, "neighbours": {"C1 and C8": "2 N at 1.33 to 1.37 Å and 1 C at 1.39 to 1.41 Å", "C2 and C13": "1 H at 1.08 to 1.09 Å and 2 N at 1.32 to 1.36 Å (N–C–N 114 to 129°)", "C3": "1 N at 1.38 Å and 2 C at 1.39 and 1.41 Å", "C4": "3 H at 1.09 Å and 1 O at 1.42 Å", "C5, C7, C11 and C12": "1 H at 1.08 to 1.09 Å and 2 C at 1.39 Å (C–C–C 119 to 122°)", "C6": "1 O at 1.35 Å and 2 C at 1.39 and 1.40 Å", "C9": "3 C (1 at 1.39, 1 at 1.40 and 1 at 1.51 Å)", "C10": "2 H at 1.09 Å (108° apart), 1 N at 1.46 Å and 1 C at 1.51 Å (N–C–C 115°)", "H1, H2, H4, H5, H6, H7, H8, H9, H10, H11 and H12": "1 C at 1.08 to 1.09 Å", "H3": "1 N at 1.02 Å, facing 1 N at 2.00 Å (N–H···N 162°)", "H13": "1 N at 1.04 Å, facing 1 N at 1.83 Å (N–H···N 169°)", "O": "2 C at 1.35 and 1.42 Å (117° apart)", "N1, N3 and N4": "2 C at 1.32 to 1.38 Å (104 to 119° apart)", "N2 and N5": "1 H at 1.02 to 1.04 Å and 2 C at 1.33 to 1.46 Å (C–N–C 106 to 122°)"}, "lowest_mixture_of_other_formulas": [{"formula": "NH3", "space_group": "P2_13", "share_of_atoms": 0.375, "formation_energy_eV_per_atom": -0.365, "structure_is_from": "the Materials Project"}, {"formula": "C", "share_of_atoms": 0.375}, {"formula": "NH4CH2O2N", "space_group": "Ibam", "share_of_atoms": 0.172, "formation_energy_eV_per_atom": -0.731, "structure_is_from": "the Materials Project"}, {"formula": "C3H6N6", "space_group": "P2_1/c", "share_of_atoms": 0.078, "formation_energy_eV_per_atom": -0.23}], "energy_above_that_mixture_meV_per_atom": 190}, "measured": ["Measured at 120 K: a = 7.352 Å, b = 8.088 Å, c = 9.977 Å, α = 78.44°, β = 85.10° and γ = 83.80° (Acta Crystallographica E, 2008; COD 2218048). The relaxed volume is 4.2% smaller. In the measured cell, the relaxed fractional coordinates put every atom but H within 0.08 Å of its measured place, and every H within 0.22 Å. A measured place of H is often rough, above all where it was found with X-rays, which hardly see H and put it too near the atom that it is bonded to."], "notes_on_the_results": {"notes": ["DFT reaches this structure both by itself and after a learned potential has taken the relaxation's first steps. No distortion of lower symmetry was looked for, except any that an order of spins or orbitals brings, so the crystal may be unstable against one.", "The strongest bonds, judged by their lengths, form separate C₁₃H₁₃ON₅ groups, and the shortest contact between those is H–N at 1.83 Å. Between atoms other than H it is N–N at 2.86 Å.", "No moments survive from a start with parallel spins.", "The band gap is indirect, from the zone-boundary point k = (0, 0.5, 0.5) to the zone-boundary point k = (0.5, 0.5, 0.5). The least direct gap lies at a point near k = (0.45, 0.42, −0.21). Here k is in the reciprocal axes of the conventional cell."]}, "run_times": {"relaxation_and_ground_state": ["The learned potential PET-MAD, first guess at the structure, which DFT may not use (64 atoms): 56 s on 4 vCPUs (AMD EPYC).", "r²SCAN+rVV10 single point, 2 runs (64 atoms, 18 k-points, spin-polarised): 9 to 13 s each on 16 vCPUs (AMD EPYC).", "r²SCAN+rVV10 relaxation, 4 runs (64 atoms): from 15 s (12 k-points, 12 steps) to 41 s (18 k-points, 15 steps) on 16 vCPUs, summing to 99 s.", "r²SCAN+rVV10 single point with band energies, 4 runs (64 atoms, 18 k-points): from 7 s (bands at 15 k-points) to 30 s (bands at 90 k-points) on 16 vCPUs (AMD EPYC), summing to 60 s.", "Together these used 52 vCPU-minutes."]}}